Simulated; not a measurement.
{"title": "Ligand swap with a co-reactant, on α-cristobalite SiO₂(101) with 4.9 single silanols per nm²: first MoCl₅ binds at O–H and loses Cl as HCl; and in this step AlMe₃ monomer swaps Me for the grafted group's Cl", "sort": "ligand swap with a co-reactant", "process": "Steps of this sort occur in a co-reactant's half-cycle of atomic layer deposition. These molecules and this surface are one of many combinations that were calculated for comparison, and need not be a working process.", "equation": "O–MoCl₄* + AlMe₃ → O–MoMeCl₃* + AlMe₂Cl", "notation": "A star marks what is bound to the surface. The atoms before a grafted atom count the surface's hydrogens that its ligands have taken, and it may be bonded to more. Me is methyl. AlMe₃ arrives as a monomer. Such compounds can form dimers or chains, and the energies leave out what it takes to part those.", "surface": "α-cristobalite SiO₂(101) with 4.9 single silanols per nm², carrying the product of O–H* + MoCl₅ → O–MoCl₄* + HCl. Its Mo atom is bonded to one O of the face's own", "molecules": ["MoCl₅, molybdenum pentachloride", "AlMe₃, trimethylaluminium (TMA)"], "series": [{"series": "on α-cristobalite SiO₂(101) with 4.9 single silanols per nm²: first MCl₅ binds at O–H and loses Cl as HCl; and in this step AlMe₃ monomer swaps Me for the grafted group's Cl", "what_changes": "the central atom M", "here": "Mo"}, {"series": "on α-cristobalite SiO₂(101) with 4.9 single silanols per nm²: first a precursor of Mo binds at O–H and loses Cl as HCl; and in this step AlMe₃ monomer swaps Me for the grafted group's Cl", "what_changes": "the rest of the precursor", "here": "MoCl₅"}], "method": {"slab": "The slab was cut from the bulk crystal, with two sheets of tetrahedra. Its lowest layers are held at the bulk's places, and their cut bonds are capped with H. Its top was annealed with the learned potential PET-MAD-S 1.6, and r²SCAN+rVV10 then chose among several forms. The cell has r²SCAN+rVV10's own lattice constants. For this record DFT relaxed all but the 40 held atoms of the slab's 116 (MoSi₃₂H₁₅O₆₄Cl₄), in a periodic cell of 12.86 by 12.86 Å at 99° (1.63 nm²) that is 30 Å high.", "dft": "Plane-wave PAW DFT in our DFT code, with a cutoff of 540 eV (around which the plane waves fade out), the Γ point alone, Gaussian smearing of 0.01 eV and a dipole correction. Each gas is one molecule in a box, at the same cutoff. Structures were converged on r²SCAN+rVV10's own forces, to 0.03 eV/Å unless a doubt says otherwise, by our optimiser, in which a learned potential only chooses the next point. Each energy is then a single point with a search for lower electronic states, magnetic ones included. The values in HSE06-D3(BJ), rev-vdW-DF2 and RPBE are such single points on r²SCAN+rVV10's structures, and not those methods' own minima or saddles. RPBE has no dispersion term, so can put a state that dispersion binds, as it does a large adsorbed molecule, far too high.", "search": "Paths were searched with the potential PET-MAD (PET-MAD-S 1.6, learned from r²SCAN without spin), with D3(BJ) added. From 4 choices of reacting atoms it relaxed 224 poses with the bonds half made, tried to climb from 34 of them to saddles, and drove the bonds from 20 other starts, and found 25 paths, repeats included. A second learned potential made 165 further searches for saddles and relaxed 200 poses of the adsorbed gas. The path that is given began as the second potential's proposal. One of the lowest paths was then tried in DFT. A lower path, or another reaction altogether, may exist. Any barrier between the gas and the path's start wasn't searched for in DFT.", "clusters": "A value “on a cluster” is the slab's in HSE06-D3(BJ), plus the named method's less HSE06-D3(BJ)'s on C3H10AlCl4MoO, which is cut from each structure around the reacting atoms, with H on its 1 cut bonds. A gas is its own cluster. Those runs are our DFT code's, all-electron and scalar-relativistic, with the functionals in x2c-TZVPPall with added diffuse functions, and with no counterpoise correction. CCSD(T) is on restricted Hartree–Fock orbitals, with a frozen core and frozen natural orbitals, in x2c-TZVPPall, and MP2 adds the step to x2c-QZVPPall with diffuse functions, without extrapolating. Whatever the cluster leaves out, such as most of a molecule's binding by dispersion, stays the hybrid's. As a test of the cut, the change from r²SCAN+rVV10 to HSE06-D3(BJ) in the reaction energy differs by 0.01 eV between cluster and slab, or 2% of that value.", "zero_point_terms": "They are harmonic, from the vibrations of 19 atoms at and around the reacting bonds, with all the others held. Each is for r²SCAN+rVV10's own states, and needn't suit a method whose value is between others.", "warnings": "The optimiser's points go through the program's interface for dynamics, which can warn of a trajectory's energy whenever the search jumps to an unrelated structure. A real change of electronic state at a given structure shows against its single point, and is then listed as a doubt."}, "known_errors": ["This sort of step hasn't been checked against measurements. Where 17 of our saddles' energies from the gas were set against experiments, mostly for small molecules on silicon and metals, r²SCAN+rVV10 was off by 0.38 eV on average (70% of their mean size), and too low in 16. On the same structures the error was 0.30 eV (55%) in rev-vdW-DF2, 0.28 eV (51%) in RPBE.", "In 97 random steps of this kind, searched with one potential, a second search with twice the tries found a path more than 0.1 eV lower, or one with no barrier, in 16, where barriers averaged 0.9 eV. Three slower ones hadn't ended, and neither search can find a mechanism that wasn't among its routes.", "On our structures, mostly of non-metals, VASP's single points repeated 133 of r²SCAN+rVV10's barriers to 0.008 eV on average (1% of their mean size), and 159 reaction energies to 0.012 eV (1%). A finer k-mesh moved such values by under 0.01 eV on average (under 1%), and by 0.17 eV at most.", "Energies are electronic ones, extrapolated to no smearing, with no zero-point, thermal or entropy terms and no spin–orbit coupling. They hold for this slab and coverage, and the slab's size wasn't varied for this case."], "reacting_bonds": {"site_and_mechanism": "through a ring of four atoms", "bonds_to_form": ["Mo112–C118", "Al117–Cl115"], "bonds_to_break": ["C118–Al117"], "bonds_free_to_break_or_stay": ["Mo112–Cl115"]}, "outcome": "No barrier was found along this path. DFT followed it downhill to the reacted state. It starts 0.14 eV below the reactants apart, with the gas's nearest atom 3.4 Å from one of the surface's. That took a rough scan of the bonds' lengths out of a shallow minimum, which rose by no more than 0.01 eV. The gas can also stay whole, as the adsorbed complex, and the barrier from that is unknown. The path's largest rise is from the path's end to the products apart.", "values": [{"quantity": "barrier from the path's start to its end", "definition": "No saddle was found, in r²SCAN+rVV10. The other methods didn't test that.", "eV": {"r²SCAN+rVV10": 0.0}}, {"quantity": "largest rise", "definition": "Each method's own largest rise from one state to a later one, between the reactants and the products, among the states that it calculated, but for the adsorbed complex. In r²SCAN+rVV10 it's from the path's end to the products apart.", "eV": {"r²SCAN+rVV10": 0.26, "CCSD(T) on a cluster": 0.24, "HSE06-D3(BJ)": 0.24, "rev-vdW-DF2": 0.16, "RPBE": 0.0, "ωB97M-V on a cluster": 0.23}, "agreement": "The slab's 3 methods with dispersion span 0.10 eV, or 38% of r²SCAN+rVV10's value.", "zero_point_term_to_add_eV": {"r²SCAN+rVV10": -0.05}}, {"quantity": "adsorption energy", "definition": "The energy of the adsorbed complex less that of the reactants apart. It's negative where the gas binds, before it reacts. Only places near the reacting sites were searched.", "eV": {"r²SCAN+rVV10": -0.93, "CCSD(T) on a cluster": null, "HSE06-D3(BJ)": -0.79, "rev-vdW-DF2": -0.74, "RPBE": 0.12, "ωB97M-V on a cluster": null}, "agreement": "The slab's 3 methods with dispersion agree on the sign, and span 0.19 eV, or 20% of r²SCAN+rVV10's value. RPBE, without dispersion, has the opposite sign to r²SCAN+rVV10.", "zero_point_term_to_add_eV": {"r²SCAN+rVV10": 0.09}}, {"quantity": "reaction energy", "definition": "The energy of the products apart less that of the reactants apart. It's negative where the step releases energy. The surface after was relaxed from this path's end, and may not be in its lowest form.", "eV": {"r²SCAN+rVV10": -0.77, "CCSD(T) on a cluster": -0.92, "HSE06-D3(BJ)": -0.81, "rev-vdW-DF2": -0.67, "RPBE": -0.69, "ωB97M-V on a cluster": -0.92}, "agreement": "The slab's 3 methods with dispersion agree on the sign, and span 0.14 eV, or 18% of r²SCAN+rVV10's value. RPBE, without dispersion, has the same sign as r²SCAN+rVV10.", "zero_point_term_to_add_eV": {"r²SCAN+rVV10": 0.04}}, {"quantity": "reaction energy before anything leaves", "definition": "The energy of the path's end less that of the reactants apart.", "eV": {"r²SCAN+rVV10": -1.03, "CCSD(T) on a cluster": -1.16, "HSE06-D3(BJ)": -1.06, "rev-vdW-DF2": -0.83, "RPBE": 0.0, "ωB97M-V on a cluster": -1.15}, "agreement": "The slab's 3 methods with dispersion agree on the sign, and span 0.23 eV, or 22% of r²SCAN+rVV10's value.", "zero_point_term_to_add_eV": {"r²SCAN+rVV10": 0.09}}, {"quantity": "desorption energy of what leaves", "definition": "The energy of the products apart less that of the path's end. It includes the surface's relaxation afterwards, and no barrier to it was searched for.", "eV": {"r²SCAN+rVV10": 0.26, "CCSD(T) on a cluster": 0.24, "HSE06-D3(BJ)": 0.24, "rev-vdW-DF2": 0.16, "RPBE": -0.69, "ωB97M-V on a cluster": 0.23}, "agreement": "The slab's 3 methods with dispersion agree on the sign, and span 0.10 eV, or 38% of r²SCAN+rVV10's value. RPBE, without dispersion, has the opposite sign to r²SCAN+rVV10.", "zero_point_term_to_add_eV": {"r²SCAN+rVV10": -0.05}}], "notes": ["A separate search over sites and conformers found no product of this equation alone that lies more than 0.05 eV below this path's.", "CCSD(T) on a cluster gave no energy for the adsorbed complex. The program warned that its cluster's electronic state or energy is doubtful.", "HSE06-D3(BJ)'s values, and those on a cluster that build on them, are less sure, since the program warned of the adsorbed complex (dispersion reference change).", "ωB97M-V on a cluster gave no energy for the adsorbed complex. The program warned that its cluster's electronic state or energy is doubtful."], "states": {"about": "All of these are r²SCAN+rVV10's, unless a key names another method. An atom's number is its place in the cell, and a bonded neighbour is any atom within about 1.3 times the sum of the covalent radii, which at a saddle can be a mere contact. Energies count from the surface before the step, with any arriving gas far away. Stiff vibrations are the harmonic ones above 1300 cm⁻¹, of the atoms around the reacting bonds alone. Atoms' moments are Hirshfeld's. A slab's gap and edges are those of the whole thin slab at its k-points, surface states and underside included, so they aren't the material's own. Where a molecule has no bound empty level, its LUMO is a state of its box. The dipole is the whole cell's, and is positive where its positive end is on top.", "in_order": [{"state": "the surface before the step", "is": "a minimum", "lengths_Å": {"Mo112–Cl115": 2.25}, "bonded_neighbours_Å": {"Mo112": "O98 1.79, Cl115 2.25, Cl116 2.25, Cl114 2.29, Cl113 2.39", "Cl115": "Mo112 2.25"}, "bader_charges_e": {"Mo112": 2.23, "Cl115": -0.42}, "moments_muB": {"cell": 1.0, "Mo112": 0.78}, "gap_eV": {"r²SCAN+rVV10": 0.9, "HSE06-D3(BJ)": 2.12}, "band_edges_from_the_vacuum_eV": {"r²SCAN+rVV10": {"highest_filled": -6.77, "lowest_empty": -5.87}, "HSE06-D3(BJ)": {"highest_filled": -7.68, "lowest_empty": -5.55}}, "dipole_e_Å": -0.21}, {"state": "the arriving gas", "is": "a molecule of AlC₃H₉", "lengths_Å": {"C118–Al117": 1.95}, "bonded_neighbours_Å": {"Al117": "C118 1.95, C122 1.95, C126 1.95", "C118": "H121 1.09, H120 1.09, H119 1.10, Al117 1.95"}, "bader_charges_e": {"Al117": 2.35, "C118": -0.75}, "homo_lumo_gap_eV": {"r²SCAN+rVV10": 5.74, "HSE06-D3(BJ)": 6.39}}, {"state": "the adsorbed complex", "is": "a minimum off the path, the lowest that was found with the gas whole, which may lie at another site", "energy_eV": -0.93, "lengths_Å": {"C118–Al117": 2.16, "Al117–Cl113": 2.25, "C118–Mo112": 2.33}, "bonded_neighbours_Å": {"Mo112": "O98 1.82, Cl114 2.25, Cl115 2.30, Cl116 2.31, Cl113 2.67, C118 2.33", "Cl113": "Al117 2.25, Mo112 2.67", "Al117": "C126 1.94, C122 1.94, C118 2.16, Cl113 2.25", "C118": "H120 1.09, H119 1.10, H121 1.10, Al117 2.16, Mo112 2.33"}, "bader_charges_e": {"Mo112": 2.19, "Cl113": -0.76, "Al117": 2.39, "C118": -0.67, "sum over the atoms from the gas": 0.36}, "moments_muB": {"cell": 1.0, "Mo112": 0.79}, "gap_eV": {"r²SCAN+rVV10": 0.96, "HSE06-D3(BJ)": 2.16}, "dipole_e_Å": 0.31, "other_bonds_since_the_reactants": "Cl113–Al117 formed"}, {"state": "the path's start", "is": "no minimum, but the point from which DFT's free relaxation began, as the potential's search placed it", "energy_eV": -0.14, "lengths_Å": {"Mo112–C118": 4.29, "Al117–Cl115": 3.86, "C118–Al117": 1.96, "Mo112–Cl115": 2.26}}, {"state": "the path's end", "is": "a minimum", "energy_eV": -1.03, "lengths_Å": {"Mo112–C118": 2.18, "Al117–Cl115": 2.19, "C118–Al117": 2.58, "Mo112–Cl115": 2.72}, "bonded_neighbours_Å": {"Mo112": "O98 1.83, C118 2.18, Cl116 2.26, Cl114 2.28, Cl113 2.39, Cl115 2.72", "Cl115": "Al117 2.19, Mo112 2.72", "Al117": "C122 1.93, C126 1.93, Cl115 2.19", "C118": "H121 1.09, H120 1.09, H119 1.10, Mo112 2.18"}, "bader_charges_e": {"Mo112": 2.18, "Cl115": -0.76, "Al117": 2.38, "C118": -0.42}, "moments_muB": {"cell": 1.0, "Mo112": 0.82}, "gap_eV": {"r²SCAN+rVV10": 1.07, "HSE06-D3(BJ)": 2.32}, "dipole_e_Å": 0.4}, {"state": "the surface after the step", "is": "a minimum", "lengths_Å": {"Mo112–C118": 2.09}, "stiff_vibrations_per_cm": [1396, 1424, 2999, 3108, 3164], "bonded_neighbours_Å": {"Mo112": "O98 1.80, C118 2.09, Cl116 2.27, Cl114 2.28, Cl113 2.39", "C118": "H121 1.09, H120 1.09, H119 1.10, Mo112 2.09"}, "bader_charges_e": {"Mo112": 2.13, "C118": -0.33}, "moments_muB": {"cell": 1.0, "Mo112": 0.82}, "gap_eV": {"r²SCAN+rVV10": 1.05, "HSE06-D3(BJ)": 2.3}, "band_edges_from_the_vacuum_eV": {"r²SCAN+rVV10": {"highest_filled": -6.37, "lowest_empty": -5.32}, "HSE06-D3(BJ)": {"highest_filled": -7.25, "lowest_empty": -4.95}}, "dipole_e_Å": -0.02}, {"state": "the leaving gas", "is": "a molecule of AlC₂H₆Cl", "lengths_Å": {"Al117–Cl115": 2.11}, "bonded_neighbours_Å": {"Cl115": "Al117 2.11", "Al117": "C126 1.94, C122 1.94, Cl115 2.11"}, "bader_charges_e": {"Cl115": -0.85, "Al117": 2.36}, "homo_lumo_gap_eV": {"r²SCAN+rVV10": 5.82, "HSE06-D3(BJ)": 6.49}}]}, "structures": {"about": "Positions in Å of the reacting groups and the atoms that hold them, with the vacuum along +z. The slab is periodic in its plane, so two bonded atoms may be printed a cell apart. The minima and saddles are r²SCAN+rVV10's.", "the path's start": "O98 1.33 11.18 13.81; Mo112 1.11 11.09 15.58; Cl113 2.67 12.84 16.03; Cl114 -0.41 9.39 15.51; Cl115 2.51 9.75 16.74; Cl116 -0.47 12.44 16.45; Al117 2.31 9.81 20.59; C118 0.97 11.04 19.87; H119 1.46 11.83 19.28; H120 0.42 11.55 20.66; H121 0.24 10.56 19.22; C122 2.38 7.94 20.03; H123 1.65 7.69 19.26; H124 2.21 7.27 20.87; H125 3.37 7.68 19.63; C126 3.60 10.45 21.92; H127 4.61 10.43 21.51; H128 3.40 11.47 22.26; H129 3.62 9.81 22.80", "the path's end": "O98 1.14 11.12 13.86; Mo112 0.85 11.09 15.67; Cl113 2.60 12.63 16.16; Cl114 -0.81 9.52 15.71; Cl115 2.65 9.10 15.19; Cl116 -0.65 12.70 16.18; Al117 3.14 8.42 17.21; C118 1.40 10.28 17.62; H119 0.77 10.89 18.28; H120 2.43 10.49 17.91; H121 1.07 9.25 17.77; C122 2.22 6.81 17.75; H123 1.25 6.71 17.26; H124 2.06 6.76 18.83; H125 2.81 5.94 17.48; C126 4.78 9.19 17.90; H127 5.63 8.58 17.59; H128 4.95 10.20 17.52; H129 4.80 9.23 18.99"}, "run_times": ["search for the lowest product with the learned potential PET-MAD and D3(BJ), 2 runs (118 to 129 atoms): 513 to 721 s each on 16 vCPUs (AMD EPYC).", "first guesses at the step's saddles with the learned potential PET-MAD and D3(BJ), 2 runs (118 to 129 atoms): 398 to 491 s each on 16 vCPUs (AMD EPYC).", "relaxations with a learned potential, and not DFT, 3 runs (116 to 129 atoms): 39 to 46 s each on one shared H100.", "checks of the proposed structures with the learned potential PET-MAD and D3(BJ), 3 runs (118 to 129 atoms): 42 to 787 s each on 8 vCPUs (AMD EPYC).", "r²SCAN+rVV10 relaxation in our DFT code, with the learned potential PET-MAD choosing the steps, 15 runs (112 to 129 atoms): 25 to 896 s each on 16 vCPUs (AMD EPYC, Intel Xeon).", "r²SCAN+rVV10 single point in our DFT code, with a search for lower electronic states, 17 runs (112 to 129 atoms): 40 to 345 s each on 16 vCPUs (AMD EPYC, Intel Xeon).", "r²SCAN+rVV10 relaxation of a molecule in our DFT code, with the learned potential PET-MAD choosing the steps, 3 runs (6 to 13 atoms): 27 to 64 s each on 8 vCPUs (AMD EPYC).", "r²SCAN+rVV10 single point of a molecule in our DFT code, with a search for lower electronic states, 3 runs (6 to 13 atoms): 34 to 55 s each on 8 vCPUs (AMD EPYC).", "search for the step's paths with the learned potential PET-MAD and D3(BJ) (129 atoms): 5,726 s on 16 vCPUs (AMD EPYC).", "searches for saddles and their ends with a learned potential, and not DFT, 3 runs (129 atoms): 24 to 321 s each on one shared H100.", "turning groups about their bonds, with no energies: 3 s on 4 vCPUs (AMD EPYC).", "r²SCAN+rVV10 search for saddles and their ends in our DFT code, with the learned potential PET-MAD choosing the steps (129 atoms): 813 s on 16 vCPUs (AMD EPYC).", "rev-vdW-DF2 single point of a molecule in our DFT code, with a search for lower electronic states, 2 runs (10 to 13 atoms): 18 to 30 s each on 8 vCPUs (AMD EPYC).", "RPBE single point of a molecule in our DFT code, with a search for lower electronic states, 2 runs (10 to 13 atoms): 9 to 20 s each on 8 vCPUs (AMD EPYC).", "HSE06-D3(BJ) single point of a molecule in our DFT code, with a search for lower electronic states, 2 runs (10 to 13 atoms): 23 to 34 s each on 8 vCPUs (AMD EPYC).", "rev-vdW-DF2 single point in our DFT code, with a search for lower electronic states (116 atoms): 96 s on 16 vCPUs (AMD EPYC).", "RPBE single point in our DFT code, with a search for lower electronic states (116 atoms): 62 s on 16 vCPUs (AMD EPYC).", "HSE06-D3(BJ) single point in our DFT code, with a search for lower electronic states (116 atoms): 19 s on one H200.", "rev-vdW-DF2 single points on 3 structures in our DFT code, with a search for lower electronic states (129 atoms): 339 s on 16 vCPUs (AMD EPYC).", "RPBE single points on 3 structures in our DFT code, with a search for lower electronic states (129 atoms): 210 s on 16 vCPUs (AMD EPYC).", "HSE06-D3(BJ) single points on 3 structures in our DFT code, with a search for lower electronic states (129 atoms): 53 s on one H200.", "r²SCAN+rVV10 force constants by finite differences in our DFT code, 4 runs (116 to 129 atoms): 836 to 2,906 s each on 16 vCPUs (AMD EPYC).", "r²SCAN+rVV10 force constants by finite differences in our DFT code, 2 runs (10 to 13 atoms): 294 to 302 s each on 8 vCPUs (AMD EPYC).", "single points of a molecule or a capped cluster in HSE06-D3(BJ), ωB97M-V, r²SCAN+rVV10, in a triple-zeta basis, in our DFT code, 6 runs (7 to 20 atoms): 8 to 232 s each on 8 vCPUs (AMD EPYC, Intel Xeon).", "CCSD(T) of a molecule or a capped cluster in a triple-zeta basis, with MP2 in a quadruple-zeta one, in our DFT code, 2 runs (7 to 10 atoms): 353 to 623 s each on 16 vCPUs (AMD EPYC).", "CCSD(T) of a molecule or a capped cluster in a triple-zeta basis, with MP2 in a quadruple-zeta one, in our DFT code, 2 runs (10 to 13 atoms): 30 to 37 s each on 8 vCPUs (AMD EPYC, Intel Xeon).", "CCSD(T) of a molecule or a capped cluster in a triple-zeta basis, with MP2 in a quadruple-zeta one, in our DFT code, 2 runs (20 atoms): 685 to 1,736 s each on 32 vCPUs (AMD EPYC)."]}